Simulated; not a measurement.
{"film": "amorphous In–Ga–Zn oxide (In:Ga:Zn = 3:2:1)", "defect": "an oxygen vacancy", "series": "Oxygen vacancies in amorphous In–Ga–Zn oxide (In:Ga:Zn = 3:2:1), from site to site", "method": "Plane-wave PAW DFT in our DFT code, at the one k-point (¼, ¼, ¼) and at the film's own fixed lattice. r²SCAN found the structures, with the middle of a smooth cutoff at 330 eV in the searches and then at 540 eV. HSE06, DD-PBE0 and HISS are single points at those structures, at 510 eV. DD-PBE0 has 1/ε∞ = 0.267 of exact exchange, by the film's calculated ε∞, and HISS is a double range-separated hybrid. An even number of electrons was relaxed without spin, and then tested for a lower magnetic state in r²SCAN, but in the hybrids only at saddles with a narrow gap. \"HSE06, relaxed\" is no single point, but has each structure converged again in HSE06. At each charge DFT relaxed starting structures about the site, and for a full shell that stayed there a learned potential proposed more. The lowest form at the site was taken, which needn't be the lowest in the cell. Where hops were searched, it then settled, step by step, into any lower minimum that it reaches with its electrons kept, either over less than 0.2 eV or, if that minimum is no hop away, by a way no higher than its lowest hop. Values are for the settled form unless they say otherwise. A vacancy lies at that O site of the perfect film which is left over when all O are matched to those by the least movement, so it can move while trapped electrons stay on some of the same metals. An ionised one often settles at another site, and its main level then includes that move. Annealing, which wasn't done, would let an ionised one find lower sites and the glass close up further about it, and so raise its levels. A formation energy has the Fermi level at the conduction edge, counts O from ½O₂ and H from ½H₂ at rest, and has Kumagai and Oba's correction for a charge's images. A level (q/q′) is the Fermi level at which those charges tie. Levels are counted from the same method's conduction edge in the perfect cell, with its atoms at rest, so a negative one is in the gap and a positive one in the band. That edge is at Γ, from a 2×2×2 mesh. Electrons that spread over more than a quarter of the atoms are the band's, and give no value. Atoms' shares and charges, lengths and harmonic wavenumbers are r²SCAN's. A free energy adds the ideal gas and three modes for each atom that comes or goes, and no other change in the film's vibrations or edges. To see whether the glass itself had relaxed, each full shell's form was undone, with any missing O put back in the best of up to 25 holes. A form one hop away wasn't, and may include such a gain. It's the end of one of the lowest few hops, and others may end lower. In, Ga and Zn count as bonded to O within 2.65, 2.35 and 2.5 Å, and to H within 2.45, 2.2 and 2.25. A bond to O is broken or made if it passes that by 0.15 Å on both sides. Coordinates are in Å from the O, the vacant site, the H or the middle of two H.", "film's_making": "The film is modelled by 8 cubic, periodic and stoichiometric cells of 174 atoms, with no surface and no hydrogen of their own. A learned potential cooled each from a melt, at 10 K/ps from 1,900 to 700 K, at no pressure. r²SCAN relaxed the cells to zero pressure, though a cube keeps a shear stress of about 1 GPa, and aged them: it put a vacancy (neutral, and +2) or a proton at each O, or a hydride beside each metal atom, relaxed, undid that and relaxed again, and kept any form that was over 0.04 eV lower with no O–O or metal–metal bond. A wider search can still find lower ones. A sputtered or ALD film isn't made so, and its structure may differ.", "known_errors": "At 34 sites r²SCAN's search was repeated with twice the effort and another seed. Of their 60 forms, 49 kept their energy within 0.05 eV. Seven came out lower, by up to 0.4 eV (about 30% of r²SCAN's gap), and four higher, by up to 0.75. Forms in five compositions were relaxed again in cells eight times as large, in r²SCAN at the lower cutoff and with no new search. Some bare vacancies then gave their electrons to the band, and fell by 0.4 to 1.5 eV (30% of r²SCAN's gap or more), so the small cell can hold forms that a film wouldn't. They were all three neutral ones whose filled level lay within 0.3 eV of the conduction edge, three of 13 from there to 0.7, and seven of nine at +1 within 0.6, but none of 13 deeper forms. With electrons kept at the defect, 39 levels moved by 0.05 eV (root mean square; 4% of that gap), and 81 formation energies by 0.06, but 20 others, in which more than five atoms move over 0.5 Å, by 0.18 (15%). At the same structures, 16 r²SCAN levels differed in VASP by 0.04 eV, and 40 formation energies by 0.07 (root mean squares; 3 and 5% of the gap). From each method's conduction edge, 29 levels lay on average 0.57 eV higher in r²SCAN than in the RPA with G₀W₀'s edge, and 0.40 higher in HSE06 (19 and 14% of G₀W₀'s gap). DD-PBE0's and HISS's differed from the RPA's by 2 and 5% of it (root mean squares), though their gaps are 17% wider. Where the ionised vacancy barely stays at its site, how far it settles depends on the search. ", "lab_check": "We found no measured thermodynamic level or formation energy of this defect in an amorphous film, so those and their trends with composition are unchecked. In crystalline ZnO, each method makes the vacancy deep, with no stable +1 charge, as is observed. Its filled level's depth there was 32% (1.0 eV) less than its absorption peak's energy in HSE06, which misses our bar of 0.8 eV, and 9 to 11% less in DD-PBE0 and HISS. With no bar set, 53 neutral vacancies' filled levels in amorphous InGaZnO₄ were compared with the mean optical depths of states in two sorts of transistor, which were put down to vacancies only by comparison with DFT. On average HSE06's were 17 and 31% too shallow, DD-PBE0's 36 and 13% too deep, and HISS's within 15%. HSE06's gap of amorphous InGaZnO₄ is 21% under measured ones, and DD-PBE0's and HISS's are 8 to 9% over.", "cell": {"atoms": "In36 Ga24 Zn12 O102", "side_Å": 13.09, "film's_density_g/cm³": 6.15}, "site": "cell 6, site 108 (InGa2), an O that was chosen at random, apart from its cell's others", "that_O_in_the_perfect_film": {"its_metals_(and_how_many_O_each_has)": "Ga at 1.85 Å (4 O), Ga at 1.88 Å (4 O), In at 2.20 Å (5 O)", "Bader_charge_e": -1.32, "electron's_potential_energy_over_the_mean_at_O_eV": -0.1, "atoms_within_3.5_Å_xyz": "O 0.00 0.00 0.00; Ga 0.29 1.81 0.20; Ga 0.36 -1.05 1.52; In -0.05 -0.49 -2.14; O 1.00 -2.16 -1.46; O -1.81 0.69 -2.11; O -1.21 -0.87 2.48; O -0.41 2.32 1.80; O 2.07 2.21 0.10; O 2.04 -0.65 2.18; O -0.22 2.85 -1.27; O 1.62 0.70 -2.73; O 0.86 -2.89 1.43; Ga -3.17 0.06 -1.05; O -3.36 0.51 0.72"}, "cell's_gap_eV": {"r²SCAN": 1.32, "HSE06": 2.42, "DD-PBE0": 3.28, "HISS": 3.38, "HSE06, relaxed": 2.48}, "calculated_static_permittivity_in_the_correction": 14.0, "charges": [{"charge": "+2", "starting_structures": "28, of which 3 went to another place or bonding", "has_settled_at_another_O_site": {"its_metals_(and_how_many_O_each_has)": "Ga at 1.87 Å (4 O), Ga at 1.89 Å (4 O), In at 2.17 Å (5 O), In at 2.59 Å (6 O)", "Bader_charge_e": -1.33, "electron's_potential_energy_over_the_mean_at_O_eV": -0.71}, "from_the_chosen_site_Å": 6.2, "film's_change": {"furthest_move": "O by 3.61 Å", "move_over_0.5_Å": "7 O, 1 Ga and 2 In", "bonds_broken": "4 In–O, 2 Ga–O and 1 Zn–O", "bonds_made": "4 In–O and 4 Ga–O"}, "atoms_within_3.5_Å_xyz": "O 0.80 0.95 1.02; O 0.62 -0.70 -1.39; Ga -0.90 -1.55 -0.69; Ga -0.59 1.95 0.24; In 2.16 -0.11 -0.10; O -1.29 -1.37 1.11; In -0.51 0.01 2.55; O -1.31 1.82 -1.45; O -1.63 1.66 1.72; O -2.48 -1.17 -1.47; Ga 0.72 -0.13 -3.13; O 2.52 -1.91 0.83; O -0.26 -3.22 -0.93", "formation_energy_eV": {"r²SCAN": 1.93, "HSE06": 2.1, "DD-PBE0": 2.87, "HISS": 3.16, "HSE06, relaxed": 2.24}, "of_which_the_images'_correction_in_r²SCAN_eV": 0.3, "formation_energy_at_the_chosen_site,_before_it_settles_eV": {"r²SCAN": 2.99, "HSE06": 3.24, "DD-PBE0": 4.03, "HISS": 4.49, "HSE06, relaxed": 3.36}}, {"charge": "+1", "starting_structures": "5, of which 4 gave electrons to the conduction band", "trapped_electrons": {"of_the_highest_filled_level": "Ga with 3 O has 28% (and gains 0.45 e), Ga with 3 O has 10% (and gains 0.21 e)", "closest_of_those_metals": "Ga–Ga at 3.30 Å, against 3.15 in the perfect film"}, "film's_change": {"furthest_move": "O by 0.53 Å", "move_over_0.5_Å": "1 O", "bonds_broken": "1 In–O", "bonds_made": "1 In–O"}, "trapped_electrons'_Kohn–Sham_level_eV": {"r²SCAN": -0.4, "HSE06": -0.85, "DD-PBE0": -1.62, "HISS": -1.37, "HSE06, relaxed": -0.93}, "formation_energy_eV": {"r²SCAN": 4.39, "HSE06": 4.51, "DD-PBE0": 4.93, "HISS": 5.37, "HSE06, relaxed": 4.58}, "of_which_the_images'_correction_in_r²SCAN_eV": 0.09}, {"charge": "0", "starting_structures": "24, of which 3 gave electrons to the conduction band", "trapped_electrons": {"of_the_highest_filled_level": "Ga with 3 O has 22% (and gains 0.69 e), Ga with 3 O has 16% (and gains 0.51 e)", "closest_of_those_metals": "Ga–Ga at 2.60 Å, against 3.15 in the perfect film"}, "film's_change": {"furthest_move": "O by 0.51 Å", "move_over_0.5_Å": "1 O", "bonds_broken": "1 In–O", "bonds_made": "1 In–O"}, "atoms_within_3.5_Å_xyz": "Ga 0.36 1.47 0.27; Ga 0.41 -0.89 1.37; O 0.86 -1.89 -1.35; In -0.03 -0.47 -2.62; O -1.19 -0.85 2.39; O -1.76 0.63 -2.11; O -0.28 2.70 -1.10; O -0.33 2.35 1.78; O 2.06 2.20 0.03; O 2.06 -0.68 2.23; O 0.83 -2.82 1.36; O 1.58 0.92 -2.78; Ga -3.15 0.02 -1.08; O -3.31 0.54 0.68", "trapped_electrons'_Kohn–Sham_level_eV": {"r²SCAN": -0.76, "HSE06": -1.37, "DD-PBE0": -2.17, "HISS": -1.97, "HSE06, relaxed": -1.45}, "formation_energy_eV": {"r²SCAN": 4.12, "HSE06": 4.0, "DD-PBE0": 4.04, "HISS": 4.45, "HSE06, relaxed": 4.0}}], "level_(+2/0)_from_the_conduction_edge_eV": {"r²SCAN": 1.1, "HSE06": 0.95, "DD-PBE0": 0.58, "HISS": 0.64, "HSE06, relaxed": 0.88}, "stable_charge_at_the_conduction_edge,_before_any_hop": {"r²SCAN": "+2", "HSE06": "+2", "DD-PBE0": "+2", "HISS": "+2", "HSE06, relaxed": "+2"}, "those_methods_agree_on_it": true, "levels_with_every_charge_at_the_chosen_site_eV": {"(+2/0)": {"r²SCAN": 0.57, "HSE06": 0.38, "DD-PBE0": 0.01, "HISS": -0.02, "HSE06, relaxed": 0.32}, "(+2/+1)": {"r²SCAN": 1.4, "HSE06": 1.27, "DD-PBE0": 0.91, "HISS": 0.87, "HSE06, relaxed": 1.22}, "(+1/0)": {"r²SCAN": -0.27, "HSE06": -0.52, "DD-PBE0": -0.89, "HISS": -0.92, "HSE06, relaxed": -0.58}}, "correlation_energy_U_there,_the_second_electron's_level_less_the_first's_eV": {"r²SCAN": -1.67, "HSE06": -1.79, "DD-PBE0": -1.8, "HISS": -1.79, "HSE06, relaxed": -1.8}, "notes": ["At charge +2, it settled further once its search was pooled with another in this cell.", "At charge +1, in r²SCAN, the highest filled level lies over the conduction edge or within 0.6 eV of it, so in a larger cell the band may take its electrons."], "note_on_the_runs": "A run of rough relaxations has up to four, with the time of all and the steps of the longest.", "run_times": ["rough r²SCAN relaxations of a search, in our DFT code, 23 runs (173 to 174 atoms): 59 to 494 s each on 8 vCPUs (AMD EPYC).", "relaxations with a learned potential, and not DFT, 2 runs (173 atoms): 6 s each on one shared H100.", "rough r²SCAN relaxations of a search, in our DFT code, 26 runs (173 to 174 atoms): 172 to 2,415 s each on 4 vCPUs (AMD EPYC, AMD EPYC 9755, Intel Xeon).", "r²SCAN relaxation and single point, in our DFT code, 6 runs (173 to 174 atoms): 165 to 1,115 s each on 8 vCPUs (AMD EPYC, AMD EPYC 9755, Intel Xeon).", "single points in HSE06, DD-PBE0, HISS, with the search for lower states, in our DFT code, 4 runs (173 atoms): 42 to 103 s each on one H100.", "HSE06 relaxation and single point, in our DFT code, 4 runs (173 atoms): 23 to 51 s each on one H100.", "the molecule O₂ in each method, in our DFT code (2 atoms): 291 s on 8 vCPUs (AMD EPYC).", "r²SCAN force constants by finite differences, in our DFT code (174 atoms): 464 s on 8 vCPUs (Intel Xeon).", "single points in HSE06, DD-PBE0, HISS, with the search for lower states, in our DFT code (174 atoms): 38 s on one H200.", "HSE06 relaxation and single point, in our DFT code (174 atoms): 22 s on one H200.", "single points in r²SCAN, HSE06, DD-PBE0, HISS, with the search for lower states, in our DFT code (174 atoms): 124 s on one H200.", "single points in HSE06, with the search for lower states, in our DFT code (174 atoms): 36 s on one H200."]}